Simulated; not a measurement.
{"formula": "HgCdS2", "space_group": "Pmn2_1", "property": "point defect", "of": {"defect": "Hg on Cd's site"}, "method": {"name": "r²SCAN+rVV10 supercell at one k-point, searched from several starting structures in PBEsol, corrected for its size, and set against HSE06's band edges", "program": "VASP 6.6.1, with our DFT code for the band edges and the permittivity, and pydefect 0.10.1 for the correction", "known_error": "This sort of defect wasn't checked systematically, but donors' levels deeper than 0.1 eV were 0.4 eV from measured ones on average, and anion vacancies' 0.6 eV; formation energies were 0.5 eV off for Schottky and Frenkel pairs, nearly all in halides, and a like calculation of neutral oxygen vacancies was 0.8 eV off."}, "notes": ["Charges from +2 to −2 were calculated, in a supercell of 48 atoms whose images lie 9.9 Å apart. There, at one mean-value k-point, away from Γ, VASP relaxed 15 defect structures with PBEsol, and then, with r²SCAN+rVV10, the best at each charge that the defect held. A relaxation stops, often at its first step in the second functional, once it is predicted to gain under 4 meV more in the first or 8 meV in the second, and that gain is counted. One that runs out of steps may have up to 50 meV left. The size correction (after Kumagai and Oba) uses a static permittivity of 12.4 to 14.1 by axis.", "An electron that might trap itself beside it wasn't sought. Only the nearest neighbours are listed, so longer bonds may be left out.", "The remaining notes are on the crystal's structure and ground state.", "Without spin–orbit coupling, a narrow gap in r²SCAN+rVV10 of a compound of Sb, Te, Hg or Tl can be too wide as well as too narrow."], "structure": {"cell": {"a": 4.162, "b": 7.18, "c": 6.78}, "sites": [["Hg", "2a", 0, 0.0849, 0], ["Cd", "2a", 0, 0.4174, 0.4981], ["S", "2a", 0, 0.0846, 0.6222], ["S", "2a", 0, 0.4207, 0.1242]], "relaxed_in": "r²SCAN+rVV10", "starting_structure": "a calculated one from the Alexandria database"}, "values": {"host_band_gap_eV": 1.24, "stable_charges": [0], "transition_levels": [], "formation_energy_with_fermi_level_at_valence_band_top_eV": {"+2": 0.23, "0": 0.1}, "formation_energy_with_fermi_level_in_mid_gap_eV": 0.1, "growth_for_these_energies": {"favours_the_defect": "most", "chemical_potentials_from_elements_at_0_K_eV": {"Hg": 0.0, "Cd": -1.09}, "in_equilibrium_with": ["the phases into which the crystal would decompose, in its place", "solid HgS from the Materials Project"]}}, "ground_state": {"method": "r²SCAN+rVV10", "program": "our DFT code", "energy_above_hull_meV_per_atom": 25, "magnetic_order": "none"}, "notes_on_the_results": {"notes": ["Aligned by the mean electrostatic potential, HSE06's valence-band top lies 0.35 eV below r²SCAN+rVV10's, and its conduction-band bottom 0.29 eV above r²SCAN+rVV10's, whose gap is 0.61 eV with the supercell's settings. These values leave out spin–orbit coupling, which narrows the ground state's gap by 0.02 eV. Unless it is said below, a deep level stays put while those edges move, so its depth changes by that edge's shift.", "The defect is neutral at every Fermi level, with no level in the gap. No positive state was found to be stable in the gap (though the crossing (+2/0) lies only 0.07 eV inside the valence band).", "At a charge of 0, it has 4 S at 2.55 Å, where Cd had 4 S at 2.53 Å.", "At a charge of +2 it or the atoms near it can rearrange, but the best such structure that was found misses being stable by 0.14 eV where it comes nearest: it has 4 S at 2.37 to 2.89 Å, where Cd had 4 S at 2.53 Å, and lies 1.0 Å off the site, and 2 S atoms have moved 1.0 to 1.1 Å off their sites.", "These energies put the crystal 25 meV per atom above its competing phases of other formulas, which is within the functional's error, so it is taken as level with them, which narrows the chemical potentials' range or fixes them."]}, "run_times": {"this_property": ["Our DFT code, r²SCAN single point, 2 runs (8 atoms): 9 s (54 k-points) and 19 s (180 k-points) on 4 vCPUs (AMD EPYC).", "Our DFT code, r²SCAN single point with band energies (8 atoms, 128 k-points, bands at 142 k-points): 17 s on 16 vCPUs (AMD EPYC).", "Our DFT code, r²SCAN single point with band energies, 2 runs (8 atoms, bands at 4 k-points): 15 s (108 k-points) and 17 s (128 k-points) on 4 vCPUs (AMD EPYC).", "Our DFT code, HSE06 single point (8 atoms, 108 k-points): 58 s on 16 vCPUs (AMD EPYC).", "Our DFT code, r²SCAN DFPT Γ-point phonons, permittivity and Born charges with their ground state (8 atoms, 180 k-points, further k-points of its own for the field's response): 65 s on 16 vCPUs (AMD EPYC).", "pydefect, finite-size charge corrections, 14 runs: 2 s each on 4 vCPUs (AMD EPYC), summing to 28 s.", "Its runs, timed or not, include those on the perfect crystal, and any on an element, but not those behind its hull of competing phases."]}}